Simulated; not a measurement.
{"formula": "CaYCuTe2Se", "space_group": "Cmcm", "property": "refractive index and optical absorption", "method": {"name": "r²SCAN+rVV10 by independent particles, moved to HSE06's gap, without excitons, local fields, phonons or spin–orbit coupling", "program": "dft", "known_error": "In our tests on 54 crystals with direct gaps over 1.2 eV, it missed the refractive index measured below the gap by 3% on average, while Abbe numbers were about a quarter too high, and absorption near the edge was often only half the measured."}, "notes": ["If p, d or f levels of Te form a band edge, spin–orbit coupling mixes them, which can brighten a weak or forbidden transition, though not one that parity forbids, and can shrink the spread between polarisations.", "The onsets share the error of HSE06's gap. In our tests on 80 compounds of Cu or Ag, HSE06 missed the measured gap by 0.35 eV on average, and was usually too narrow.", "The remaining notes are on the crystal's structure and ground state.", "r²SCAN+rVV10 puts Cu's and Ag's filled d levels too high, so such a compound's gap is typically 0.6 to 1.1 eV too narrow, and can close.", "With spin–orbit coupling a gap in r²SCAN+rVV10 is usually too narrow, so it needn't be nearer the real one than the gap without."], "caution": "Some of these results are doubtful; see the notes after them.", "structure": {"cell": {"a": 4.175, "b": 13.958, "c": 10.667}, "sites": [["Ca", "4c", 0, 0.2668, 0.25], ["Y", "4a", 0, 0, 0], ["Cu", "4c", 0, 0.5219, 0.25], ["Te", "8f", 0, 0.3513, 0.5694], ["Se", "4c", 0, 0.9219, 0.25]], "relaxed_in": "r²SCAN+rVV10", "starting_structure": "a calculated one from the Open Quantum Materials Database"}, "values": {"refractive_index_at_long_wavelengths": 2.91, "electronic_permittivity": 8.48, "refractive_index_at_589_nm": 3.37, "refractive_index_at_589_nm_by_polarisation": {"along a": 3.39, "along b": 3.46, "along c": 3.26}, "birefringence_at_long_wavelengths": 0.065, "birefringence_at_589_nm": 0.204, "abbe_number": null, "onset_of_direct_absorption_at_1_per_μm_eV": 1.78, "onset_above_band_gap_eV": 0.61, "onset_of_direct_absorption_at_10_per_μm_eV": 2.88, "direct_absorption_at_589_nm_per_μm": 3.1, "efficiency_of_an_ideal_solar_cell_0.5_μm_thick_by_direct_absorption_percent": 15.8}, "ground_state": {"method": "r²SCAN+rVV10", "program": "dft", "energy_above_hull_meV_per_atom": 36, "magnetic_order": "none"}, "notes_on_the_results": {"notes": ["Every transition is moved up by 0.43 eV, which makes the least direct gap 1.60 eV, as in HSE06. The band gap in HSE06 is 1.17 eV, and without phonons nothing is absorbed between the two.", "The transition across r²SCAN+rVV10's least direct gap, at Γ, is weak: its Kane energy 2|p|²/m is 0.04 eV, as a mean over polarisations (0.00 along a, 0.00 along b and 0.13 along c). The first transition at that point whose mean Kane energy is 1 eV or more lies 0.26 eV higher.", "Some polarisation reaches 1 per μm at 1.75 eV, and at 2.20 eV all of them do, a spread of 0.45 eV. By axis, it is first reached at 1.75 eV along a, 1.86 eV along b and 2.20 eV along c.", "Up to 9 eV, the mean ε₂, smoothed, has a peak of 12 at 4.0 eV.", "Light of 589 nm lies above the direct gap, so the index there is the real part of a complex one, which we haven't tested and which can change fast with the wavelength. The mean index rises by 0.1710 from 656 to 486 nm, for an Abbe number of 13.9, which doesn't count, since the crystal absorbs at or near those wavelengths.", "Sunlight (AM1.5G) offers 41.5 mA/cm² above the band gap of 1.17 eV, of which a film 500 nm thick on a mirror, with no reflection at its front, absorbs 20.1 by direct transitions. With only the radiative loss of a perfect absorber with that gap, a film's efficiency would be 15.8%. With so indirect a gap a real film also absorbs with a phonon's help, as silicon does, and could be far more efficient.", "Spin–orbit coupling, which is left out, narrows the least direct gap by 0.14 eV, and may move the onsets by as much."]}, "run_times": {"this_property": ["HSE06 single point with band energies (12 atoms, 81 k-points, bands at 4 k-points): 66 s on 16 vCPUs (AMD EPYC).", "HSE06 single point (12 atoms, 81 k-points): 2.9 min on 16 vCPUs (AMD EPYC).", "r²SCAN+rVV10 single point with independent-particle optics, 2 runs (12 atoms, 120 k-points): 41 s (1 k-point for the optics, 39 empty bands) and 12 min (77 empty bands) on 4 vCPUs (AMD EPYC).", "Together these used 1.9 vCPU-hours."]}}